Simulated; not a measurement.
{"formula": "Rb2WBr4F2", "space_group": "C2/m", "property": "a calculation that gave no result", "of": {"calculation": "magnetocrystalline anisotropy", "settings": {"functional": "r2SCAN", "self-consistent": false}}, "method": {"name": "magnetocrystalline anisotropy, for the crystal as relaxed in r²SCAN+U+rVV10 (U = 3 eV on W)", "program": "dft"}, "notes": ["The remaining notes are on the crystal's structure and ground state.", "The magnetic orders were compared without spin–orbit coupling, which is strong on W, and can change which is lowest.", "r²SCAN+U+rVV10 can choose the wrong magnetic order, or give one to a crystal that really has none."], "caution": "The crystal's structure or ground state is in some doubt; see the notes after the results.", "structure": {"cell": {"a": 11.61, "b": 7.417, "c": 5.847, "beta": 102.91}, "sites": [["Rb", "4i", 0.3296, 0, 0.6693], ["W", "2a", 0, 0, 0], ["Br", "8j", 0.0982, 0.2474, 0.8023], ["F", "4i", 0.1364, 0, 0.2624]], "relaxed_in": "r²SCAN+U+rVV10 (U = 3 eV on W)", "starting_structure": "a calculated one from the Alexandria database"}, "ground_state": {"method": "r²SCAN+U+rVV10", "program": "dft", "energy_above_hull_meV_per_atom": 22, "magnetic_order": "antiferromagnetic"}, "notes_on_the_results": {"notes": ["The anisotropy is not settled, since in r²SCAN the moments shrink to 0.00 μB or less, from 0.87 in the ground state.", "The remaining notes are on the crystal's structure and ground state.", "The gap in r²SCAN+U+rVV10 may be too narrow, but a U on Mo or W can also open a gap in a crystal that is really a metal."]}, "run_times": {"this_calculation": ["r²SCAN single point with force-theorem magnetic anisotropy, stopped by an error, 2 runs (18 atoms, 24 k-points, spin-polarised): 49 to 94 s each on 16 vCPUs.", "r²SCAN single point, 4 runs (18 atoms, spin-polarised): from 12 s to 36 s (both of those: 36 k-points) on 16 vCPUs, summing to 97 s.", "Together these used 64 vCPU-minutes."]}}